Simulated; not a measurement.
{"formula": "RbKBeBr4", "space_group": "P2_1/m", "property": "electric field gradients and quadrupole couplings", "method": {"name": "r²SCAN+rVV10", "program": "dft", "known_error": "In our tests on 74 crystals, 83 quadrupole couplings of various elements lay typically 10% from the measured ones, and within 25% four times in five, though small ones can be far off."}, "notes": ["The gradients are for atoms at rest. Vzz is the tensor's principal value of largest size. A coupling is the size of eQVzz/h, for the isotope's tabulated quadrupole moment Q (Stone, IAEA, INDC(NDS)-0833, 2021). A site's number counts its element's sites in the structure's order.", "The remaining notes are on the crystal's structure and ground state.", "The gap of a halide in r²SCAN+rVV10 is typically 25 to 35% too narrow, by our tests."], "caution": "Some of these results are doubtful; see the notes after them.", "values": {"sites": {"Rb": {"Vzz_1e21_V_per_m2": 1.17, "asymmetry": 0.04, "isotope": "87Rb", "quadrupole_coupling_size_MHz": 3.76, "highest_NQR_line_MHz": 1.88}, "K": {"Vzz_1e21_V_per_m2": -1.13, "asymmetry": 0.85, "isotope": "39K", "quadrupole_coupling_size_MHz": 1.65, "highest_NQR_line_MHz": 0.918}, "Be": {"Vzz_1e21_V_per_m2": 0.073, "asymmetry": 0.26, "isotope": "9Be", "quadrupole_coupling_size_MHz": 0.093, "highest_NQR_line_MHz": 0.047}, "Br1": {"Vzz_1e21_V_per_m2": 18.2, "asymmetry": 0.11, "Vzz_axis": "towards a neighbouring Be", "isotope": "79Br", "quadrupole_coupling_size_MHz": 136, "highest_NQR_line_MHz": 68.3}, "Br2": {"Vzz_1e21_V_per_m2": 19.3, "asymmetry": 0.2, "Vzz_axis": "towards a neighbouring Be", "isotope": "79Br", "quadrupole_coupling_size_MHz": 144, "highest_NQR_line_MHz": 72.6}, "Br3": {"Vzz_1e21_V_per_m2": 16.9, "asymmetry": 0.04, "Vzz_axis": "towards a neighbouring Be", "isotope": "79Br", "quadrupole_coupling_size_MHz": 126, "highest_NQR_line_MHz": 63.1}}}, "structure": {"cell": {"a": 6.66, "b": 7.175, "c": 9.542, "beta": 110.44}, "sites": [["Rb", "2e", 0.1662, 0.25, 0.4024], ["K", "2e", 0.3051, 0.25, 0.9695], ["Be", "2e", 0.6777, 0.25, 0.7815], ["Br", "2e", 0.8459, 0.25, 0.0278], ["Br", "2e", 0.9023, 0.25, 0.6608], ["Br", "4f", 0.474, 0.0033, 0.7235]], "relaxed_in": "r²SCAN+rVV10", "starting_structure": "a calculated one from the Alexandria database"}, "ground_state": {"method": "r²SCAN+rVV10", "program": "dft", "energy_above_hull_meV_per_atom": 0, "magnetic_order": "none"}, "notes_on_the_results": {"notes": ["By Löwdin's projections, Br1's p orbital along the axis of Vzz holds 1.69 electrons, and the two across it 1.91 each on average; Br2's p orbital along the axis of Vzz holds 1.68 electrons, and the two across it 1.91 each on average; Br3's p orbital along the axis of Vzz holds 1.68 electrons, and the two across it 1.91 each on average. These counts move charge from anions to cations, so they compare only between sites with like neighbours, and to about 0.03 electron. In our tests such counts followed large changes of a gradient, but not always those of about 10%.", "Where the asymmetry is near 1, Vzz's sign and axis say little."]}, "run_times": {"this_property": ["r²SCAN+rVV10 single point with electric field gradients (14 atoms, 96 k-points): 11 s on 16 vCPUs (Intel Xeon).", "r²SCAN+rVV10 single point (14 atoms, 96 k-points): 10 s on 16 vCPUs (AMD EPYC).", "Together these used 5.6 vCPU-minutes."]}}